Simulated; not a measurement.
{"formula": "ZnGeP2", "space_group": "I-42d", "property": "the electronic and static permittivities, Born charges and optical vibrations at Γ", "method": {"name": "the dielectric response, starting from the crystal as relaxed in PBE+D3", "program": "our DFT code", "run_in": "PBE+D3", "as_run": ["Our DFT code calculated the response to a field and the vibrations at Γ by perturbation theory in PBE+D3, for the relaxed crystal. The k-mesh may be coarse for the vibrations. It wasn't refined further, since a small error in their forces would change the static permittivity by under 4%."], "by_quantity": ["birefringence: PBE+D3, of the electrons alone, at long wavelengths; in size", "refractive index: PBE+D3, of the electrons alone, at long wavelengths"], "in_general": "Perturbation theory gives the electronic permittivity and, except in most magnets, the Born charges. Where it can't take the ground state's functional, another stands in. Harmonic vibrations give the ions' part. Against measurements, r²SCAN's electronic permittivity was typically 5% off (HSE06's 2%), at worst 31% high or 66% low, and the top frequency 3%. Across 120 crystals, r²SCAN's static permittivity was typically 4% off below 20, and 21% above. Our DFT code gives the electrons' response and force constants. A repeat uses VASP. Our own scripts take slopes where runs give only forces or Berry phases, impose symmetry and sum rules, find the modes, and apply Gonze and Lee's formulas.", "caveats": ["In our tests r²SCAN's ε∞ was 7% above measurement in GaAs, but 29% in Cu₂O, whose band edge has d states."]}, "caution": "Some of these results are doubtful; see the notes after them.", "values": {"electronic_permittivity": 11.89, "static_permittivity": 13.5, "refractive_index": 3.448, "birefringence": 0.044, "lowest_optical_vibration_at_Γ_in_cm⁻¹": 92, "highest_vibration_at_Γ_without_the_longitudinal_shift_in_cm⁻¹": 392, "highest_vibration_at_Γ_with_the_longitudinal_shift_in_cm⁻¹": 398}, "structure": {"cell": {"a": 5.431, "c": 10.711}, "sites": [["Zn", "4a", 0, 0, 0], ["Ge", "4b", 0, 0, 0.5], ["P", "8d", 0.2525, 0.25, 0.125]], "relaxed_in": "PBE+D3", "starting_structure": "a measured one from the Crystallography Open Database"}, "notes_on_the_results": {"notes": ["Our DFT code calculated the response to a field and the vibrations at Γ by perturbation theory in PBE+D3, for the relaxed crystal. The k-mesh may be coarse for the vibrations. It wasn't refined further, since a small error in their forces would change the static permittivity by under 4%.", "Electronic permittivity ε∞, with the ions held: 11.79 in the plane of a and b and 12.09 along c, with a mean of 11.89. Well below the gap and above the vibrations, the mean gives a refractive index of 3.448, and the birefringence is 0.044, with the higher index for a field along c. In PBE+D3, whose gaps are usually too narrow, the least direct gap is only 1.37 eV, so the index and the figures that follow from it may be too large. In our tests r²SCAN's ε∞ was 7% above measurement in GaAs, but 29% in Cu₂O, whose band edge has d states.", "Born charges in e, as means over directions: Zn +1.54, Ge +2.13, P −1.84.", "Static permittivity, with the ions free and the cell held: 13.4 in the plane of a and b and 13.7 along c, with a mean of 13.5. Of the 1.60 that the ions add to the mean, 0.45 comes from the vibration at 341 cm⁻¹ (kinetic energy 73% P and 19% Zn), 0.39 from that at 364 cm⁻¹ (72% P and 24% Ge) and 0.37 from that at 376 cm⁻¹ (74% P and 26% Ge). The lowest vibration that adds 0.1 or more is at 333 cm⁻¹ (79% P and 21% Zn), and adds 0.23. The polar vibrations' mean frequency, weighted by what each adds and taken over inverse squares, is 356 cm⁻¹. That leaves out those under 333 cm⁻¹, which together add only 0.07.", "Optical vibrations at Γ, without the longitudinal shift, in cm⁻¹: 92* (×2), 117*, 120, 137* (×2), 205* (×2), 243, 321, 325, 333* (×2), 341*, 359, 364* (×2), 376* (×2), 383, 392*. Those marked * are infrared-active. The lowest one's kinetic energy is 59% Zn, 22% P and 19% Ge, and the highest one's 82% P and 18% Ge. With the field that a long polar wave brings, the highest frequency in any direction is 398 cm⁻¹."], "on_the_method": {"caveats": ["In PBE+D3, whose gaps are usually too narrow, the least direct gap is only 1.37 eV, so the index and the figures that follow from it may be too large."]}}, "run_times": {"this_calculation": ["Our DFT code, PBE+D3 DFPT Γ-point phonons, permittivity and Born charges with their ground state (8 atoms, 147 k-points, 2,400-point non-uniform k-mesh for the field's response in a reduced basis): 2.8 min on 16 vCPUs (Intel Xeon)."]}}